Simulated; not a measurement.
{"material": "amorphous Si₇₀Al₃₀ oxynitride with 35% N", "nominal_atomic_percent": {"Al": 11.65, "N": 21.4, "O": 39.75, "Si": 27.19}, "how_its_cells_were_made": "The learned potential PET-MAD-S 1.6 cooled 6 melts of about 103 atoms (starting temperature 3600 to 4200 K) at 80 to 93 K/ps, with its pressure corrected to DFT's, to 45% of their starting temperature, and then to 300 K in a few ps. VASP, in r²SCAN+rVV10 without spin, then relaxed each glass's atoms and volume at 0 K. Springs kept the hot anions from pairing. So fast a quench leaves more disorder than a real glass has, and the composition may really crystallise or unmix.", "cell": "Number 4 of 6. One cell's values scatter about the glass's.", "atoms_in_the_cell": {"Al": 12, "N": 22, "O": 41, "Si": 28}, "structure": {"method": "A learned potential's quench, last relaxed in r²SCAN+rVV10 by our DFT code.", "cubic_cell_side_angstrom": 10.786, "positions_angstrom": {"Al": [[4.53, 3.45, 5.11], [6.82, 4.08, 9.53], [1.32, 8.17, 9.76], [5.14, 6.41, 0.19], [4.6, 6.8, 5.98], [0.41, 1.38, 2.97], [7.51, 7.77, 7.27], [8.19, 5.99, 0.63], [6.86, 9.98, 8.47], [6.97, 0.72, 1.73], [8.76, 10.62, 4.27], [9.02, 8.14, 10.08]], "N": [[6.95, 5.16, 3.42], [9.6, 9.16, 3.49], [7.32, 4.21, 7.78], [4.51, 4.78, 6.36], [10.42, 8.92, 9.32], [5.9, 10.0, 1.42], [8.1, 7.91, 1.07], [1.31, 9.51, 4.99], [6.0, 2.69, 4.35], [10.17, 5.09, 7.82], [5.04, 10.05, 8.32], [9.33, 7.73, 6.9], [7.89, 0.66, 8.46], [10.34, 2.32, 1.68], [9.47, 6.38, 3.21], [7.28, 0.36, 3.45], [8.82, 5.17, 5.73], [9.99, 10.49, 6.83], [6.08, 6.7, 7.11], [3.56, 10.43, 10.61], [2.77, 6.74, 6.31], [5.59, 7.09, 1.78]], "O": [[7.47, 2.64, 2.1], [6.7, 5.53, 10.58], [9.35, 2.54, 7.01], [1.36, 1.18, 0.23], [7.93, 0.85, 5.72], [3.85, 8.97, 6.12], [1.14, 5.07, 3.05], [9.87, 1.76, 9.79], [1.05, 6.43, 9.67], [2.69, 3.17, 1.77], [0.34, 3.91, 10.26], [3.67, 5.63, 10.64], [8.89, 4.54, 1.14], [2.64, 4.63, 8.34], [5.34, 8.16, 10.36], [2.98, 8.28, 9.1], [3.54, 4.29, 3.93], [1.74, 4.05, 6.06], [1.05, 7.71, 3.04], [0.35, 6.43, 5.29], [6.73, 9.3, 6.67], [3.1, 0.02, 2.14], [8.07, 0.41, 0.42], [7.28, 7.8, 3.68], [5.18, 4.53, 8.85], [1.49, 2.56, 3.95], [9.35, 6.28, 10.1], [10.35, 0.76, 4.44], [3.85, 3.06, 10.33], [9.19, 3.69, 3.64], [0.81, 10.53, 2.42], [5.03, 1.54, 1.36], [1.43, 9.06, 0.5], [1.16, 8.67, 7.33], [7.65, 8.49, 8.98], [7.38, 2.67, 10.23], [4.91, 6.95, 4.33], [5.23, 3.95, 1.81], [1.23, 1.32, 6.31], [3.54, 2.17, 5.7], [5.36, 0.34, 5.61]], "Si": [[6.29, 8.45, 1.04], [10.33, 8.96, 7.66], [3.67, 4.48, 9.55], [8.68, 7.9, 2.85], [4.16, 2.94, 1.12], [8.31, 1.37, 9.94], [10.7, 5.35, 9.48], [2.23, 8.38, 6.15], [9.98, 6.23, 6.46], [0.44, 0.05, 5.71], [4.14, 9.27, 9.53], [6.52, 1.1, 4.74], [5.13, 9.89, 6.63], [9.04, 3.28, 2.07], [4.43, 10.76, 1.2], [5.89, 5.07, 7.37], [0.18, 2.33, 0.06], [2.01, 2.52, 5.61], [2.02, 10.51, 0.82], [2.8, 5.11, 6.77], [0.54, 9.22, 3.43], [0.36, 6.38, 3.65], [8.56, 5.15, 4.07], [6.09, 6.71, 3.32], [2.23, 3.9, 3.15], [8.88, 4.11, 7.11], [6.38, 3.6, 2.95], [8.82, 0.99, 7.11]]}}, "density": {"method": "The volume that VASP's r²SCAN+rVV10 gave after the learned potential's quench.", "known_error": "It was 4% from the measured density (root mean square) in 45 oxide glasses and dense films.", "g_per_cm3": 2.74}, "thermal_conductivity": {"method": "Calculated by the harmonic theory of Allen and Feldman, in r²SCAN+rVV10 without spin, by our plane-wave PAW DFT code. That relaxed the cell's atoms again at its volume, to 0.003 eV/Å, and found its force constants by perturbation theory, at 500 eV and Γ. They were interpolated to 4×4×4 wavevectors, with the long-ranged forces of the Born charges. A mode's diffusivity sums its couplings to the others by the heat flux, and we gave that sum's delta function a Gaussian's standard deviation of 1.6 meV, which is four spacings of the lower half of the modes. The modes have Bose–Einstein statistics, and the structure is frozen at every temperature. Anharmonicity, the long free paths of sound waves, any electrons' heat and a film's interfaces are left out.", "known_error": "It usually reads low, and it failed its check on films. For about 55 bulk oxide glasses at room temperature, it gave a median 0.8 of the measured value, and 0.65 to 1.1 for eight in ten. About a quarter of those were measured as diffusivities, which we multiplied by our own heat capacities. For 19 oxide and nitride films the median was 0.8 too, but that range was 0.5 to 1.6, and it predicted the changes between one laboratory's films no better than assuming none. In–Zn and In–Ga–Zn oxides read 0.45 to 0.75, and no oxide of Hf or Zr could be checked. Other temperatures are nearly unchecked, and the cold values can be much lower still, as Si₃N₄'s was at 100 K.", "at_300_k_w_per_m_k": 1.12, "along_x_y_and_z_at_300_k_w_per_m_k": [1.1, 1.21, 1.06], "by_temperature_w_per_m_k": {"100 K": 0.467, "150 K": 0.709, "200 K": 0.889, "250 K": 1.02, "300 K": 1.12, "400 K": 1.26, "500 K": 1.35, "600 K": 1.4}}, "dielectric_response": {"method": "Perturbation theory in r²SCAN+rVV10 by our DFT code, on a shifted 2×2×2 mesh, with the ions' part from the harmonic modes at Γ. One soft mode can dominate that part in a cell.", "known_error": "These weren't themselves checked against measurements. In 356 oxide cells both constants were a median 2% above those of a method in VASP, whose static constant erred by about 25% against measured oxides. That one was 1.6 to 1.8 times too high for five of nine films with much La or Zr, and only 0.4 to 0.6 of the four highest measured constants, those of Nb₂O₅, SrTa₂O₆, LaLuO₃ and a bismuth borate.", "electronic_dielectric_constant": 2.93, "static_dielectric_constant": 6.39, "mean_born_charges_e": {"Al": 2.65, "N": -2.13, "O": -1.83, "Si": 3.22}}, "run_times": ["r²SCAN+rVV10 relaxation, perturbation theory with a field and Allen–Feldman sums in our DFT code (103 atoms): 401 s on 16 vCPUs (AMD EPYC)."]}